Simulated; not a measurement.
{"defect": "a vacancy of O", "passivant": "2 F", "place": "2.0 Å into the amorphous Al₂O₃ from interface 2, amorphous InGaZnO₄ over amorphous Al₂O₃", "stack": "amorphous Al₂O₃ on amorphous InGaZnO₄", "series": ["the passivants of one O vacancy (at O73, a vacancy of O) in a stack of amorphous Al₂O₃ on amorphous InGaZnO₄, by the passivant", "2 F at the O vacancy of amorphous Al₂O₃ in a stack of amorphous Al₂O₃ on amorphous InGaZnO₄, by its depth at interface 2, amorphous InGaZnO₄ over amorphous Al₂O₃"], "model": "The clean cell has 270 atoms and is 11.0 × 11.0 Å in the plane. It repeats 14 Å of amorphous InGaZnO₄ and 11 Å of amorphous Al₂O₃, with no vacuum. The periodic stack has 14 Å of amorphous InGaZnO₄ and 11 Å of amorphous Al₂O₃, with two abrupt interfaces and no hydrogen. Both glasses were melted and quenched together, with walls to keep their cations from mixing, on the learned potential NEP89, and then annealed on the learned potential PET-MAD, while a restraint kept the layers from polarising along the normal. This one was chosen from 8 that r²SCAN relaxed, by their energies, gaps, built-in fields and odd coordinations. r²SCAN aged it by keeping whichever of 630 local disturbances lowered it, and relaxed its atoms and its period at a fixed area. The disorder of so small a cell leaves a built-in field of about 0.4 V/nm in the amorphous InGaZnO₄, in r²SCAN. It is one model of many possible local structures.", "method": "Plane-wave PAW DFT in our DFT code, with waves that fade out about a cutoff of 510 eV and end at 561, the one k-point (¼, ¼, ¼) and 0.01 eV of Gaussian smearing. The meta-GGA r²SCAN and the screened hybrid HSE06 each relaxed all the atoms, at a fixed lattice. The learned potential PET-MAD, which knows no charge, relaxed 44 starts of the bare defect and 90 with the passivant, and proposed their forms. Rough neutral single points, and then the relaxed states' orbitals, suggested which charges could be stable with the Fermi level between about -0.1 and 4.2 eV on HSE06's scale below. No charge past ±4 was tried, nor past ±2 in a cell that differs from the clean one only by an O atom or an added H. r²SCAN relaxed the likeliest forms, and any that were built by rule, with the charge +2, +1 or 0 when bare and +4, +3, +2, +1 or 0 with the passivant. In each charge that the bare defect or the passivated one held, it also relaxed any new form among the lowest two that another learned potential found from those forms and 32 or more distortions. For the bare and the passivated defect that search had two rounds, whose starts and forms are counted together, repeats included. The second had more and other distortions, and handed up to twice as many forms to r²SCAN. HSE06 relaxed the lowest of them, and further starts. Each charge's lowest state was then solved again with a free spin and a search for lower electronic states. A charge counts only if it stays at the defect, and its periodic images are removed by this study's own solution of Komsa and Pasquarello's model for layered dielectrics. The single points are only of the charges that HSE06 holds. So small a cell can't show a shallow level. A layer's band edges are calculated apart, in the same functional on a k-mesh, and lined up by the potential at its inner atoms. They are the bulk material's, and lack a thin layer's confinement, though a monolayer's are those of the lone sheet. A crystal's have r²SCAN's shift from spin–orbit coupling, which nothing else has, and a glass's lie in the tails of its bands. No energy has vibrations or temperature.", "known_errors": "Against 10 measured activation energies of H₂'s reaction with dangling bonds and of the H's loss, with zero-point terms, HSE06 was 0.35 eV off on average (16% of their size). That missed our marks, but beat predicting no change between like cases. The others' mean misses were: HISS 0.36 eV (17%), r²SCAN 0.39 eV (18%). At the Si and Ge of a channel, its barriers counted from H₂ in the gas were on average 0.33 eV too low (21%), and its energies to free an H atom 0.48 eV too high (18%). Some of the measured barriers count from H₂ dissolved in the oxide, which could move that first error by 0.1 eV (6%) either way. Those are all in Si, SiGe, SiC or SiO₂, and no other material's, passivant's or step's energy was checked. r²SCAN's anharmonic X–H stretches were on average 2.6% from 12 measured ones, some of them on free surfaces. That failed our check, as it did no better between like cases than predicting no change. Against 10 measured levels of dangling bonds at Si and SiC under SiO₂, HSE06 was 0.58 eV off on average (28% of the gap). That failed our check, as it did no better between like cases than predicting no change. On Si its +1/0 levels were on average 0.31 eV too low (28%), and its 0/−1 levels 0.13 eV too high (12%). On SiC those of a C adatom over a second-layer C, which may not be the measured centre, were 2.01 eV too high (62%). Against 46 measured levels of main-group defects in bulk crystals, placed in the middle of such stacks' channels, HSE06 gave a value for 43, and was 0.13 eV off on average (7% of the gap). That missed our marks, but beat predicting no change between like cases. Against 24 measured levels of transition metals placed likewise, HSE06 was 0.18 eV off on average (13% of the gap). That passed our check. Against 9 measured levels in insulators, which are less surely assigned, HSE06 gave a value for 7, and was 0.54 eV off on average (8% of the insulator's calculated gap), mostly too low. That missed our marks, but beat predicting no change between like cases. Against 36 measured valence offsets at insulators, HSE06 was 0.73 eV off on average (36% of their size), mostly too low. That missed our marks, but beat predicting no change between like cases. HSE06's isotropic hyperfine couplings were a median of 22% from 9 measured ones. That missed our marks, but beat predicting no change between like cases. This stack's HSE06 barrier for holes from amorphous InGaZnO₄ into amorphous Al₂O₃, as a mean over its interfaces, is 1.21 eV (127%) under one laboratory's measurement, and has the opposite sign, so which side's band edge is the higher is probably wrong here. A 4×4 k-mesh moved r²SCAN's formation energies of seven defects by up to 0.03 eV (about 1%) in a stack on Si that is 12 Å wide, and a Si vacancy's by 0.18 eV (about 5%) in one of 11 Å. The search for forms had one round unless the method says two, and it can miss a lower one, above all in a glass. After one round, a harder search put some charge over 0.1 eV lower in r²SCAN in 18 of 70 random defects, by 0.55 eV on average (19% of those formation energies) and up to 1.3. After two, a third round did so in 8 of 50 others, by 0.47 eV on average (23% of those formation energies) and up to 1.0. A state with fewer than two unpaired electrons had our DFT code's light search for lower electronic states, and its standard one lowered none of 180 such states. In 139 defects, VASP's r²SCAN levels on the same structures differed by 0.02 eV on average (0.8% of the first layer's HSE06 gap). In 73 cases drawn at random, a wider search from another seed found a passivated form over 0.1 eV lower in r²SCAN for 21, by up to 3.44 eV (74% of its binding energy). In 69 cases, VASP's r²SCAN binding energy on the same structures differed by 0.03 eV on average (0.5%).", "notes": ["The lone interstitial: In HSE06's charge −1 it brings the new bonds In21–O72, In39–O117, Al150–F271, Al154–O199, Al162–O239 and Al183–F271.", "In HSE06 the valence band of amorphous Al₂O₃ reaches into the gap of amorphous InGaZnO₄, to 0.20 eV, so a level or a Fermi level under that lies in that band.", "Bare: No vacancy was annealed. An ionic glass can close up around an ionised one, so charge +2 may reach lower forms, which would raise its levels. In two bulk cells of amorphous IGZO, anneals gained 0.5 to 0.9 eV, though much of that may have been the glass's own ageing.", "Bare: The defect may have further levels in its own layer's wider gap, since a charge whose orbital lies in the bands of amorphous InGaZnO₄ can't be kept on it here.", "Bare: At a level outside the gap of amorphous InGaZnO₄, one of the two charges would in time give its carrier to those bands. It stays at the defect here, since this thin cell's gap is wider or its own atoms hold it.", "With the passivant: Other charges were tried only in r²SCAN, which gave none that HSE06 took up. This cell can't show a shallow level.", "With the passivant: The defect may have further levels in its own layer's wider gap, since a charge whose orbital lies in the bands of amorphous InGaZnO₄ can't be kept on it here.", "Bare: In a separate study, in a cell of twice the area, charge +1 didn't stay at the defect or gave no result, so it may be bound only by the small cell.", "Bare: In HSE06's charge +2 the atoms that have moved or rebonded reach nearly or right across the cell, so that form may need its own periodic images. "], "conventions": "Edges, levels and orbitals count from each functional's own valence edge of amorphous InGaZnO₄, where that layer comes nearest to the bare defect, though a lone interstitial inside that layer counts from the edge at its own place. A built-in field makes that edge vary with depth, which moves any energy that changes the charge. A binding energy is what it takes to remove the passivant, and a reaction energy is negative where passivation gives energy off. An energy at an edge or at mid-gap has the Fermi level there in amorphous InGaZnO₄, and each defect in its lowest held charge. Atoms keep their numbers in the clean stack, added ones follow those, and z runs across the layers. Each near atom is at its periodic image nearest the defect, so a bond may cross the cell's edge. An IAO charge is an atom's charge in our DFT code's intrinsic atomic orbitals.", "band_edges_eV": {"HSE06": {"amorphous InGaZnO₄": {"valence": 0.0, "conduction": 2.62}, "amorphous Al₂O₃": {"valence": 0.2, "conduction": 5.64}}, "HISS": {"amorphous InGaZnO₄": {"valence": 0.0, "conduction": 3.55}, "amorphous Al₂O₃": {"valence": 0.14, "conduction": 6.64}}, "TASK": {"amorphous InGaZnO₄": {"valence": 0.0, "conduction": 2.47}, "amorphous Al₂O₃": {"valence": 0.1, "conduction": 6.22}}, "r²SCAN": {"amorphous InGaZnO₄": {"valence": 0.0, "conduction": 1.51}, "amorphous Al₂O₃": {"valence": 0.17, "conduction": 4.55}}}, "binding_energy_eV": {"against 2 free F atoms": {"with both in charge 0": {"HSE06": 11.3, "HISS": 11.73, "r²SCAN": 11.97}, "at the valence edge": {"HSE06": 3.59, "HISS": 2.68, "r²SCAN": 6.06}, "at mid-gap": {"HSE06": 6.22, "HISS": 6.23, "r²SCAN": 7.57}, "at the conduction edge": {"HSE06": 8.84, "HISS": 9.78, "r²SCAN": 9.08}}, "against 2 separate atoms of interstitial F, as found at one place 4.2 Å into the amorphous Al₂O₃": {"at the valence edge, where HSE06 gives that the charge −1": {"HSE06": 1.58, "r²SCAN": 1.6}, "at mid-gap, where HSE06 gives that the charge −1": {"HSE06": 1.58, "r²SCAN": 1.6}, "at the conduction edge, where HSE06 gives that the charge −1": {"HSE06": 1.58, "r²SCAN": 1.6}}}, "reaction_energy_at_mid-gap_eV": {"exchanging atoms with F₂ molecules": {"HSE06": -4.66, "HISS": -4.93, "r²SCAN": -5.86}, "from 2 HF, giving off H₂": {"HSE06": 1.15, "HISS": 1.15, "r²SCAN": -0.22}}, "effect on the gap of amorphous InGaZnO₄": {"bare, it has the charge +2 across the gap, as a fixed charge or an ionised donor; with the passivant, it is neutral across the gap": ["HSE06", "HISS", "r²SCAN"]}, "lowest_held_charges_as_the_Fermi_level_rises_through_that_gap": {"bare": {"HSE06": ["+2"], "HISS": ["+2"], "TASK": ["+2"], "r²SCAN": ["+2"]}, "passivated": {"HSE06": ["0"], "HISS": ["0"], "r²SCAN": ["0"]}}, "charge_transition_levels_eV": {"bare": {"+2/+1, which are never the lowest together in HSE06": {"HSE06": 4.83, "HISS": 5.49, "TASK": 4.2, "r²SCAN": 3.86}, "+2/0": {"HSE06": 3.85, "HISS": 4.53, "TASK": 3.24, "r²SCAN": 2.96}, "+1/0, which are never the lowest together in HSE06": {"HSE06": 2.88, "HISS": 3.57, "TASK": 2.27, "r²SCAN": 2.06}}, "passivated": "No deep level was found."}, "agreement_of_the_functionals": {"spread_of_the_binding_energy_at_mid-gap": "1.35 eV, or 22% of HSE06's binding energy", "all_give_the_reaction_with_the_elements_one_sign": true, "all_give_one_effect_on_the_gap": true}, "bare_at_mid-gap_in_HSE06": [{"charge": "+2", "net_spin_moment_mu_B": 0, "atoms": [{"atom": "Al160", "bonds_angstrom": {"O244": 1.774, "O89": 1.788, "O194": 1.788, "O97": 1.849}, "bond_angles_degrees": [92.7, 92.8, 105.6, 112.4, 119.3, 131.1], "iao_charge": 1.37, "iao_charge_in_the_clean_stack": 1.34}, {"atom": "Al166", "bonds_angstrom": {"O209": 1.701, "O139": 1.724, "O208": 1.763, "O108": 1.91}, "bond_angles_degrees": [87.8, 100.0, 111.9, 112.9, 120.6, 121.5], "iao_charge": 1.35, "iao_charge_in_the_clean_stack": 1.33}, {"atom": "In22", "bonds_angstrom": {"O231": 2.038, "O203": 2.063, "O131": 2.137, "O64": 2.166, "O77": 2.243}, "iao_charge": 1.24, "iao_charge_in_the_clean_stack": 1.23}, {"atom": "O65", "bonds_angstrom": {"Ga19": 1.821, "Zn46": 1.867, "In35": 2.245}, "bond_angles_degrees": [105.9, 126.1, 127.9], "iao_charge": -0.98, "iao_charge_in_the_clean_stack": -0.95}, {"atom": "In39", "bonds_angstrom": {"O218": 2.061, "O102": 2.063, "O70": 2.092, "O261": 2.225, "O117": 2.325}, "iao_charge": 1.25, "iao_charge_in_the_clean_stack": 1.25}, {"atom": "O72", "bonds_angstrom": {"Ga1": 1.837, "Ga2": 1.875, "In21": 2.373}, "bond_angles_degrees": [111.2, 116.5, 117.4], "iao_charge": -0.8, "iao_charge_in_the_clean_stack": -0.8}, {"atom": "Zn46", "bonds_angstrom": {"O65": 1.867, "O114": 1.878, "O136": 2.078}, "bond_angles_degrees": [87.9, 122.4, 138.5], "iao_charge": 1.53, "iao_charge_in_the_clean_stack": 1.54}, {"atom": "O92", "bonds_angstrom": {"Al187": 1.762, "Al143": 1.888, "Ga9": 1.985}, "bond_angles_degrees": [93.2, 123.1, 132.2], "iao_charge": -0.88, "iao_charge_in_the_clean_stack": -0.93}], "distances_across_the_defect_angstrom": {"Al160–Al166": 5.33}, "new_bonds_angstrom": {"In21–O72": 2.37, "In39–O117": 2.33, "O86–Al185": 2.0, "O97–Al160": 1.85, "O108–Al166": 1.91, "Al146–O213": 2.24, "Al165–O269": 1.93, "Al187–O249": 1.87}, "broken_bonds_angstrom": {"In22–O65": 2.9, "In39–O72": 3.14, "Zn46–O92": 2.82, "O97–Al187": 2.97, "Al162–O269": 2.8, "Al165–O222": 2.57}, "largest_move_of_a_host_atom_angstrom": {"within 5 Å": 1.24, "beyond": 0.67}, "included_correction_for_periodic_images_eV": 0.33}], "passivated_in_HSE06": [{"charge": "0", "net_spin_moment_mu_B": 0, "atoms": [{"atom": "F271", "bonds_angstrom": {"Al191": 1.824, "Al175": 1.923}, "bond_angles_degrees": [97.9], "iao_charge": -0.52}, {"atom": "F272", "bonds_angstrom": {"Al160": 1.809, "Al166": 1.855}, "bond_angles_degrees": [148.8], "iao_charge": -0.48}, {"atom": "Al160", "bonds_angstrom": {"O244": 1.737, "O89": 1.757, "O194": 1.764, "F272": 1.809}, "bond_angles_degrees": [93.9, 106.2, 109.3, 111.0, 115.7, 119.0], "iao_charge": 1.42, "iao_charge_in_the_clean_stack": 1.34}, {"atom": "Al166", "bonds_angstrom": {"O139": 1.702, "O209": 1.711, "O208": 1.778, "F272": 1.855}, "bond_angles_degrees": [97.2, 98.5, 110.0, 113.0, 115.8, 120.9], "iao_charge": 1.39, "iao_charge_in_the_clean_stack": 1.33}, {"atom": "In22", "bonds_angstrom": {"O231": 2.04, "O203": 2.085, "O131": 2.143, "O64": 2.188, "O77": 2.192}, "iao_charge": 1.24, "iao_charge_in_the_clean_stack": 1.23}, {"atom": "O65", "bonds_angstrom": {"Ga19": 1.819, "Zn46": 1.977, "In35": 2.289}, "bond_angles_degrees": [98.6, 123.0, 138.3], "iao_charge": -0.98, "iao_charge_in_the_clean_stack": -0.95}, {"atom": "In39", "bonds_angstrom": {"O218": 2.049, "O102": 2.058, "O70": 2.089, "O261": 2.231, "O117": 2.343}, "iao_charge": 1.24, "iao_charge_in_the_clean_stack": 1.25}, {"atom": "O72", "bonds_angstrom": {"Ga1": 1.839, "Ga2": 1.872, "In21": 2.403}, "bond_angles_degrees": [110.1, 116.6, 117.9], "iao_charge": -0.8, "iao_charge_in_the_clean_stack": -0.8}], "distances_across_the_defect_angstrom": {"Al160–Al166": 3.53}, "new_bonds_angstrom": {"In39–O117": 2.34, "Al146–O213": 2.19, "Al160–F272": 1.81, "Al165–O269": 2.04, "Al166–F272": 1.85, "Al175–F271": 1.92, "Al191–F271": 1.82}, "broken_bonds_angstrom": {"In22–O65": 2.85, "In39–O72": 3.11, "Al162–O269": 2.76}, "largest_move_of_a_host_atom_angstrom": {"within 5 Å": 0.55, "beyond": 0.53}, "included_correction_for_periodic_images_eV": -0.01, "near_atoms_angstrom": {"F272": [0.82, 0.57, 0.13], "F271": [-1.53, -1.1, -0.34], "Al166": [-0.21, 2.12, 0.23], "O255": [0.22, -1.34, -1.84], "Al160": [2.43, -0.23, 0.29], "Al191": [-0.3, -2.43, -0.46], "Al175": [-1.39, -0.46, -2.15], "O139": [-0.73, 2.18, -1.39], "O118": [-0.25, -2.52, 1.36], "O209": [-1.5, 2.08, 1.35], "O89": [2.32, -1.3, 1.68], "O123": [-2.78, 0.54, -1.57], "O135": [1.3, 1.22, 2.74], "O244": [2.99, -1.08, -1.11], "O208": [1.08, 3.2, 0.82], "O194": [3.26, 1.26, 0.77], "Al181": [2.26, 2.31, 1.81], "O69": [-3.38, -0.84, 1.81], "O235": [-1.65, -3.53, -0.89], "O223": [-2.42, -1.71, -2.95], "Al144": [-3.09, -2.95, -1.85], "Ga19": [1.5, -3.85, 4.8], "Zn46": [2.54, 5.29, 2.86], "In35": [0.02, 3.96, 5.65], "O65": [1.35, 5.37, 4.44], "O231": [1.79, 3.49, 6.6], "O131": [2.84, -3.99, 6.07], "O77": [4.54, 4.57, 4.86], "In22": [3.21, 4.96, 6.56], "O64": [2.36, -5.03, 8.3], "O203": [4.52, 4.16, 7.97], "In21": [4.45, 2.28, 8.93], "Ga1": [-3.43, 3.3, 10.13], "O72": [-5.14, 2.97, 10.75], "O261": [4.16, 5.49, 10.65], "O117": [-5.23, -4.9, -10.88], "O218": [-4.35, -4.85, 11.68], "Ga2": [-5.32, 2.04, 12.36], "O102": [5.43, 3.46, -12.07], "O70": [3.66, -4.2, -12.72], "In39": [5.08, 5.29, 12.68]}}], "higher_forms_with_the_passivant": {"charge 0": {"r²SCAN": [{"eV_higher": 0.09, "net_spin_moment_mu_B": 0, "new_bonds_angstrom": {"O86–Al185": 2.04, "O108–Al166": 1.93, "Al146–O213": 2.17, "Al160–F272": 1.7, "Al165–O269": 2.06, "Al175–F271": 1.89, "Al191–F271": 1.83}, "broken_bonds_angstrom": {"Al162–O269": 2.72}}, {"eV_higher": 0.21, "net_spin_moment_mu_B": 0, "new_bonds_angstrom": {"Al160–F271": 1.73, "Al165–O269": 2.04, "Al166–F271": 1.99, "Al166–F272": 1.76}, "broken_bonds_angstrom": {"Al162–O269": 2.57}}, {"eV_higher": 0.34, "net_spin_moment_mu_B": 0, "new_bonds_angstrom": {"Al160–F271": 1.82, "Al160–F272": 1.86, "Al166–F272": 1.78, "Al191–F271": 1.85}, "broken_bonds_angstrom": {"O89–Al143": 2.6}}, {"eV_higher": 0.55, "net_spin_moment_mu_B": 0, "new_bonds_angstrom": {"O82–Al176": 2.12, "O123–Al166": 1.88, "Al158–O208": 2.06, "Al160–F272": 1.75, "Al166–F271": 1.79, "Al166–F272": 1.9, "Al187–O249": 1.99, "Al191–F271": 1.92}, "broken_bonds_angstrom": {"O82–Al149": 2.55, "Al166–O208": 3.73}}, {"eV_higher": 0.63, "net_spin_moment_mu_B": 0, "new_bonds_angstrom": {"O82–Al176": 2.12, "O123–Al166": 1.9, "Al160–F271": 1.75, "Al166–F271": 1.89, "Al166–F272": 1.79, "Al191–F272": 1.91}, "broken_bonds_angstrom": {"O82–Al149": 2.54, "Al166–O208": 3.33}}, {"eV_higher": 0.9, "net_spin_moment_mu_B": 0, "new_bonds_angstrom": {"Al148–F272": 1.95, "Al160–F271": 1.74, "Al166–F271": 2.06, "Al166–F272": 1.89}}]}}, "charges_tried_and_not_held_with_the_passivant": {"r²SCAN": {"+4": "a hole lay in the stack's own filled states, wholly or in part", "+3": "the charge or a change of bonds went elsewhere in the stack", "+2": "a hole lay in the stack's own filled states, wholly or in part", "+1": "a hole lay in the stack's own filled states, wholly or in part"}}, "binding_energy_in_a_second_code_eV": {"about": "r²SCAN single points on the same structures, against 2 free F atoms, with both cells in charge 0 and no correction for their images.", "VASP 6.6.1": 11.97, "our DFT code": 11.97}, "run_times": ["r²SCAN relaxation in our DFT code, 49 runs (269 to 271 atoms): 67 to 825 s each on 16 vCPUs (AMD EPYC, AMD EPYC 9755, Intel Xeon, Intel Xeon 6975P-C).", "search of the defect's forms with the learned potential PET-MAD, 6 runs (269 to 271 atoms): 194 to 638 s each on 16 vCPUs (AMD EPYC, Intel Xeon).", "r²SCAN single point with a search for lower states in our DFT code, 7 runs (269 to 271 atoms): 120 to 234 s each on 16 vCPUs (AMD EPYC, Intel Xeon).", "r²SCAN rough single points on the proposed forms in our DFT code, 16 runs (269 to 271 atoms): 30 to 197 s each on 16 vCPUs (AMD EPYC, Intel Xeon).", "relaxations with a learned potential, and not DFT, 10 runs (269 to 271 atoms): 7 to 18 s each on one shared H100.", "HSE06 relaxation in our DFT code (270 atoms): 19 s on one H200.", "HSE06 single point with a search for lower states in our DFT code, 4 runs (269 to 270 atoms): 35 to 40 s each on one H200.", "HSE06 relaxation in our DFT code, 4 runs (269 to 271 atoms): 197 to 1,354 s each on 16 vCPUs (AMD EPYC, Intel Xeon).", "HSE06 relaxation in our DFT code (269 atoms): 929 s on 32 vCPUs (AMD EPYC).", "HISS single point with a search for lower states in our DFT code, 3 runs (269 atoms): 51 to 60 s each on one H200.", "HISS single point with a search for lower states in our DFT code (270 atoms): 63 s on one H100.", "TASK single point with a search for lower states in our DFT code, 4 runs (269 to 270 atoms): 129 to 254 s each on 16 vCPUs (AMD EPYC).", "HSE06 single point with a search for lower states in our DFT code, 2 runs (271 atoms): 622 to 738 s each on 32 vCPUs (AMD EPYC).", "HISS single point with a search for lower states in our DFT code (271 atoms): 1,059 s on 32 vCPUs (Intel Xeon)."]}